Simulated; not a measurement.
{"title": "Electromigration barriers: the Al vacancy on HfAl(001)", "crystal": {"formula": "HfAl", "structure": "CrB type", "space group": "Cmcm (63)", "r²SCAN conventional cell's edges in Å, and its angles": [3.25, 10.82, 4.272, 90.0, 90.0, 90.0]}, "face": "An ideal cut, bare and relaxed, with no search for a reconstruction or segregation. It has Al and Hf outermost.", "method": "Plane-wave PAW DFT, in a periodic slab of 70 atoms, 8.7 Å thick, with its lowest layers held, about 15 Å of vacuum and a dipole correction, at the perfect crystal's lattice at 0 K, with no spin–orbit coupling or zero-point energy. The learned potential PET-MAD proposed the starting structures, and gives none of the values. Structures and vibrations are r²SCAN's, without spin, with 0.25 eV of Gaussian smearing and k-points about 0.19 Å⁻¹ apart. Energies are single points on an interpolated mesh that is twice as fine, extrapolated from 0.15 eV of smearing to none, each with a search for lower electronic and magnetic states at 0.29 Å⁻¹. PBEsol and RPBE take those structures, scaled to their own volumes of the crystal. The smooth cutoff's middle is 360 eV in r²SCAN and 360 eV in the others.", "lab_check": "This method missed its lab check. The main method differed from 11 measured barriers of a metal's own adatom, on faces of Al, Cu, Ir, Rh and W, by 22% on average (9 too high), and gave no value for 1 more. Our limit for passing is 20%. Vacancies, formation energies and compounds' faces are unchecked.", "our_tests": "In r²SCAN, on pure metals, larger slabs moved 47 defects' easiest barriers on average by 5% of their mean size (0.29 eV at most, and 8 by over 10%), their formation energies by 10% (0.22 eV, and 22), and 39 activation energies by 4% (0.28 eV, and 7). Denser k-points moved barriers and activation energies by under 1% on average, and δD's prefactor by up to twofold. Compounds' faces weren't tested so. A search can miss a lower form or route. ", "about": "As this defect travels it carries 1 Al atom the other way. A migration barrier is the highest saddle of the lowest route found on which the defect advances without end, over the lowest form that has the same atoms, which needn't lie on that route. How much it carries depends on its number too, so the activation energy adds its formation energy, with atoms taken from or given to the bulk. That is an effective energy at 300 °C, with the chemical potentials that the bulk's single defects set at the exact composition. δD is its number per area in equilibrium, with its vibrations' entropy, times its diffusion coefficient and an atom's volume, on a terrace with no steps or thermal expansion. Neither δD nor the activation energy is given where it forms for under 0.15 eV in this slab, since a face with so cheap a defect wouldn't stay as it was cut. Rates are from classical harmonic transition-state theory, with the forms in equilibrium with each other, and are poor for barriers under about 0.15 eV. All methods use r²SCAN's vibrations of all the free atoms, in which any mode under 0.6 THz counts as that, but for a saddle's unstable one. Diffusion is that of a walk on the listed hops. A hop with no prefactor of its own takes that of r²SCAN's limiting one, and a form with no vibrations of its own takes the entropy of r²SCAN's lowest. The walk's count of parallel paths can be threefold off. The temperatures stand for a working chip, an accelerated test and the hottest step in making its wiring, at zero pressure. The current's force isn't calculated here. Lengths are in Å, volumes in Å³, charges in e and moments in μB. Bader charges are rough, and are left out where the program found their basins unstable.", "search": {"about": "The potential tried hops of near atoms of either element into an empty site, and of two in a chain where one alone fell back. The defect had to stay within about 5 Å across, with at most three further misplaced atoms or empty sites, and no deeper than 1.6 Å. That width left out its displaced neighbours. A second search, from another seed, went on from the first. It sought no saddle over 7 eV. r²SCAN screened the likely hops by single points, and refined the lowest routes by climbing-image elastic bands.", "on the potential": {"forms": 9, "elastic bands": 30}, "in r²SCAN": {"single points": 10, "relaxations": 1, "elastic bands": 1}}, "supercell": [[11.3745, -5.41, 0.0], [0.0, 10.8201, 0.0], [0.0, 0.0, 24.0]], "top layers of the clean face, in r²SCAN": {"Al": {"mean moment": 0.0}, "Hf": {"mean moment": -0.02}}, "forms, with energies over each method's lowest": [{"form": 1, "energy, eV": {"r²SCAN": 0.0, "PBEsol": 0.0, "RPBE": 0.0}, "in r²SCAN": {"parts": [{"part": "Al vacancy", "site's depth under the top": 0.0, "neighbours": {"Al": "1 at 2.54, 2 at 3.37", "Hf": "1 at 2.88, 2 at 2.95, 2 at 3.00"}, "neighbours in the perfect cell": {"Al": "1 at 2.66, 2 at 3.25", "Hf": "2 at 2.93, 2 at 2.95, 1 at 3.00"}}], "structure": {"elements, in order": "Al14Hf14Al20Hf21", "positions": [[1.6249, 0.7599, 6.5], [3.2498, 4.6502, 8.6358], [3.2498, 6.1699, 6.5], [4.8748, -0.7598, 8.6358], [4.8748, 0.7599, 6.5], [6.4997, 4.6502, 8.6358], [6.4997, 6.1699, 6.5], [8.1246, -0.7598, 8.6358], [8.1246, 0.7599, 6.5], [9.7495, 4.6502, 8.6358], [9.7495, 6.1699, 6.5], [0.0, 4.6502, 8.6358], [0.0, 6.1699, 6.5], [1.6249, -0.7598, 8.6358], [1.6249, 3.6488, 6.5], [3.2498, 1.7612, 8.6358], [3.2498, 9.0588, 6.5], [4.8748, 7.1712, 8.6358], [4.8748, 3.6488, 6.5], [6.4997, 1.7612, 8.6358], [6.4997, -1.7612, 6.5], [8.1246, -3.6488, 8.6358], [8.1246, 3.6488, 6.5], [9.7495, 1.7612, 8.6358], [9.7495, -1.7612, 6.5], [0.0, 1.7612, 8.6358], [0.0, 9.0588, 6.5], [1.6249, 7.1712, 8.6358], [1.625, 0.7349, 10.7889], [3.1897, 4.6252, 12.8739], [3.2438, 6.1604, 10.7804], [4.8821, -0.7695, 12.859], [3.1463, 5.9645, 15.1607], [4.8548, 0.7456, 10.7658], [6.5168, 4.648, 12.856], [4.9931, 0.629, 15.1438], [6.4735, 6.1613, 10.7657], [8.1078, -0.7622, 12.8561], [6.5841, 5.9808, 15.141], [8.1509, 0.7511, 10.7656], [9.7421, 4.6403, 12.8589], [8.0406, 0.5708, 15.1411], [9.769, 6.1557, 10.7658], [0.0601, 4.6251, 12.8738], [9.6312, 6.0389, 15.1436], [0.0061, 6.1603, 10.7804], [1.6247, -0.7074, 12.9675], [0.103, 5.9641, 15.1605], [1.6252, 3.5984, 10.7324], [3.2641, 1.7208, 12.9733], [1.6248, 3.4566, 14.9013], [3.2274, 9.0305, 10.7687], [4.8626, 7.1064, 13.0025], [3.3249, 8.9607, 14.8524], [4.8666, 3.6147, 10.7687], [6.51, 1.7554, 12.9063], [4.8725, 3.5779, 14.8346], [6.4991, -1.793, 10.7519], [8.1141, -3.6545, 12.9065], [6.4939, -1.8624, 14.8437], [8.125, 3.6167, 10.7517], [9.7618, 1.6967, 13.002], [8.1304, 3.5473, 14.8435], [9.7579, -1.7956, 10.7686], [-0.0146, 1.7204, 12.9729], [9.7519, -1.8325, 14.8349], [0.0223, 9.0304, 10.769], [1.625, 7.1964, 12.9725], [-0.0752, 8.9603, 14.8523]]}}}], "hops, with energies likewise": [{"hop": 1, "from form": 1, "to form": 1, "moves": ["Al goes 3.49 Å, from Al's site to Al's site"], "saddle, eV": {"r²SCAN": 0.81, "PBEsol": 0.72, "RPBE": 0.71}, "r²SCAN Vineyard prefactor from form 1, THz": 18.0}], "directions": {"along [100]": {"the hops in one period of r²SCAN's route, each in some orientation and sense": [1], "limiting hop": {"r²SCAN": 1, "PBEsol": 1, "RPBE": 1}, "migration barrier, eV": {"r²SCAN": 0.81, "PBEsol": 0.72, "RPBE": 0.71, "spread": "0.10 eV, or 13% of their mean size"}, "activation energy, with its formation, eV": {"r²SCAN": 1.69, "PBEsol": 1.55, "RPBE": 1.49, "spread": "0.20 eV, or 13% of their mean size"}, "rates": {"r²SCAN unstable mode, i THz": 2.5, "r²SCAN Vineyard prefactor from form 1, in the fixed cell, THz": 18.0, "log10 of the passages over one such saddle each way, per second, over the number of defects in the lowest form": {"100 °C": {"r²SCAN": 2.3, "PBEsol": 3.6, "RPBE": 3.6, "spread": 1.3}, "300 °C": {"r²SCAN": 6.1, "PBEsol": 6.9, "RPBE": 7.0, "spread": 0.9}, "400 °C": {"r²SCAN": 7.2, "PBEsol": 7.9, "RPBE": 7.9, "spread": 0.7}}}, "log10 of the defect's own diffusion coefficient at 300 °C, in cm²/s": {"r²SCAN": -8.9, "PBEsol": -8.0, "RPBE": -8.0}, "log10 of δD, in cm³/s": {"100 °C": {"r²SCAN": -33.0, "PBEsol": -31.1, "RPBE": -30.3, "spread": 2.7}, "300 °C": {"r²SCAN": -25.0, "PBEsol": -23.8, "RPBE": -23.2, "spread": 1.8}, "400 °C": {"r²SCAN": -22.8, "PBEsol": -21.8, "RPBE": -21.3, "spread": 1.5}}, "limiting saddle, in r²SCAN": {"moving atoms": [{"element": "Al", "off the straight line": 0.09, "neighbours": {"Hf": "2 at 2.79, 2 at 3.19", "Al": "2 at 3.00"}}], "structure": {"elements, in order": "Al14Hf14Al20Hf21", "positions": [[1.6249, 0.7599, 6.5], [3.2498, 4.6502, 8.6358], [3.2498, 6.1699, 6.5], [4.8748, -0.7598, 8.6358], [4.8748, 0.7599, 6.5], [6.4997, 4.6502, 8.6358], [6.4997, 6.1699, 6.5], [8.1246, -0.7598, 8.6358], [8.1246, 0.7599, 6.5], [9.7495, 4.6502, 8.6358], [9.7495, 6.1699, 6.5], [0.0, 4.6502, 8.6358], [0.0, 6.1699, 6.5], [1.6249, -0.7598, 8.6358], [1.6249, 3.6488, 6.5], [3.2498, 1.7612, 8.6358], [3.2498, 9.0588, 6.5], [4.8748, 7.1712, 8.6358], [4.8748, 3.6488, 6.5], [6.4997, 1.7612, 8.6358], [6.4997, -1.7612, 6.5], [8.1246, -3.6488, 8.6358], [8.1246, 3.6488, 6.5], [9.7495, 1.7612, 8.6358], [9.7495, -1.7612, 6.5], [0.0, 1.7612, 8.6358], [0.0, 9.0588, 6.5], [1.6249, 7.1712, 8.6358], [1.5816, 0.7177, 10.7683], [3.2498, 4.6723, 12.8497], [3.2498, 6.1808, 10.7639], [4.763, -0.6928, 13.0237], [3.2499, 5.8406, 15.1784], [4.9181, 0.7177, 10.7683], [6.4525, 4.6173, 12.8641], [3.2498, 0.6637, 15.2314], [6.4802, 6.1573, 10.7688], [8.1377, -0.7531, 12.8762], [6.4342, 5.9486, 15.1465], [8.1223, 0.7504, 10.773], [9.7364, 4.6569, 12.8762], [8.2232, 0.6172, 15.1611], [9.7518, 6.1604, 10.773], [0.0472, 4.6173, 12.8641], [9.651, 6.0273, 15.161], [0.0195, 6.1573, 10.7688], [1.7366, -0.6927, 13.0236], [0.0655, 5.9487, 15.1466], [1.6265, 3.6064, 10.7265], [3.2499, 1.8613, 12.7165], [1.6777, 3.4145, 14.8262], [3.2499, 9.0511, 10.7761], [4.8829, 7.1649, 12.9649], [3.2498, 8.7028, 14.9536], [4.8732, 3.6064, 10.7265], [6.5141, 1.7094, 12.9616], [4.822, 3.4145, 14.8262], [6.4746, -1.7839, 10.7993], [8.0914, -3.6721, 12.9449], [6.5361, -1.8515, 14.8453], [8.127, 3.6181, 10.7653], [9.7827, 1.738, 12.9449], [8.1113, 3.5439, 14.8349], [9.7472, -1.792, 10.7653], [-0.0144, 1.7094, 12.9616], [9.7629, -1.8662, 14.8349], [0.025, 9.0362, 10.7993], [1.6168, 7.1649, 12.9649], [-0.0364, 8.9686, 14.8452]]}}}, "across [100]": "The search found no route that advances without end."}, "for reference, copper's vacancy on (111), calculated alike": {"migration barrier, eV": {"r²SCAN": 0.74, "PBEsol": 0.75, "RPBE": 0.63}, "activation energy, with its formation, eV": {"r²SCAN": 1.61, "PBEsol": 1.68, "RPBE": 1.35}}, "doubts": ["Some of these results are doubtful; see the notes after them."], "notes_on_the_results": {"doubts": ["In r²SCAN the Al adatom on (001) forms for under 0.15 eV, so in equilibrium this face wouldn't stay as it was cut.", "In r²SCAN the Hf adatom on (001) forms for under 0.15 eV, so in equilibrium this face wouldn't stay as it was cut."]}, "run_times": ["r²SCAN relaxation of the crystal, and its stresses in each functional, in the DFT code (4 atoms): 157 s on 16 vCPUs (AMD EPYC).", "r²SCAN relaxation of the clean face in the DFT code (10 atoms): 12 s on 16 vCPUs (AMD EPYC).", "r²SCAN relaxation (70 atoms): 32 s on 16 vCPUs (AMD EPYC).", "r²SCAN single point, with a search for lower electronic states, in the DFT code, 3 runs (69 to 70 atoms): 59 to 71 s each on one H100.", "PBEsol single point, with a search for lower electronic states, in the DFT code, 3 runs (69 to 70 atoms): 15 to 25 s each on one H100.", "RPBE single point, with a search for lower electronic states, in the DFT code, 3 runs (69 to 70 atoms): 19 to 25 s each on one H100.", "r²SCAN vibrations in the DFT code (70 atoms): 47 s on one H100.", "search for forms and paths on a learned potential, 2 runs (69 atoms): 210 to 259 s each on 16 vCPUs (AMD EPYC, Intel Xeon).", "r²SCAN single points on proposed structures in the DFT code, 2 runs (69 atoms): 18 s each on one H100.", "r²SCAN relaxation (69 atoms): 16 s on one H100.", "r²SCAN climbing-image elastic band in the DFT code (69 atoms): 39 s on one H100.", "r²SCAN vibrations, for some of the atoms, in the DFT code, 4 runs (69 atoms): 109 to 120 s each on one H100."]}